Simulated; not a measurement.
{"formula": "Sr2CaBN3", "space_group": "P4/mmm", "property": "point defect", "of": {"defect": "Ca on Sr's site"}, "method": {"name": "DD-RSH-CAM supercell at one k-point, with the atoms held where r²SCAN left them after a search in PBEsol, and corrected for its size", "program": "VASP 6.6.1, with our DFT code for the band gap and the permittivities, and pydefect 0.10.1 for the correction"}, "notes": ["Charges from +2 to −2 were calculated, in a supercell of 56 atoms whose images lie 10.5 Å apart. There, at one mean-value k-point, away from Γ, VASP relaxed 18 defect structures with PBEsol, and then, with r²SCAN, the best at each charge that the defect held. A relaxation stops, often at its first step in the second functional, once it is predicted to gain under 4 meV more in the first or 8 meV in the second, and that gain is counted. One that runs out of steps may have up to 50 meV left. The size correction (after Kumagai and Oba) uses a static permittivity of 24 to 124 by axis.", "An electron that might trap itself beside it wasn't sought. Only the nearest neighbours are listed, so longer bonds may be left out.", "The remaining notes are on the crystal's structure and ground state.", "The gap in r²SCAN is typically 20 to 30% too narrow, by our tests."], "structure": {"cell": {"a": 3.716, "c": 8.379}, "sites": [["Sr", "2g", 0, 0, 0.2849], ["Ca", "1c", 0.5, 0.5, 0], ["B", "1d", 0.5, 0.5, 0.5], ["N", "1a", 0, 0, 0], ["N", "2h", 0.5, 0.5, 0.3392]], "relaxed_in": "r²SCAN", "starting_structure": "a calculated one, made by putting other elements into a structure from the Materials Project or the Crystallography Open Database and relaxing it with the learned potential PET-OMat"}, "values": {"host_band_gap_eV": 2.18, "stable_charges": [0], "transition_levels": []}, "ground_state": {"method": "r²SCAN", "program": "our DFT code", "energy_above_hull_meV_per_atom": 18, "magnetic_order": "none"}, "notes_on_the_results": {"notes": ["VASP then ran DD-RSH-CAM on three of the defect's structures and on the perfect cell, with the atoms held. Those are the states that were stable in r²SCAN or might become so, and the hybrid hasn't tested any other charge. The valence-band top is the perfect cell's highest level, moved by r²SCAN's step from its k-point to the true top, and the gap of 2.2 eV is DD-RSH-CAM's by our DFT code. DD-RSH-CAM's share of exact exchange falls from 100% at short range to 20% at long range, which is the inverse of the crystal's electronic permittivity, and is half way between at 0.4 Å.", "The defect is neutral at every Fermi level, with no level found in the gap. No positive state was found to be stable in the gap. No negative state was found to be stable in the gap (though the crossing (0/−1) lies only 0.36 eV inside the conduction band).", "Counting from the valence-band top, the study from r²SCAN's energies, in HSE06's gap of 1.7 eV, has no level in the gap.", "At a charge of 0, it has 5 N at 2.26 to 2.59 Å, where Sr had 5 N at 2.39 to 2.67 Å."], "on_the_method": {"known_error": "This sort of defect wasn't checked systematically, but donors' levels deeper than 0.1 eV were 0.4 eV from measured ones on average, and anion vacancies' 0.2 eV."}}, "run_times": {"this_property": ["Our DFT code, r²SCAN DFPT permittivity and Born charges with their ground state (7 atoms, 196 k-points, further k-points of its own for the field's response): 12 s on 16 vCPUs (AMD EPYC).", "Our DFT code, RPA@r²SCAN dielectric matrix at one q-point with its ground state (7 atoms, 9 k-points, 1,038 empty bands, 150 eV screening cutoff): 21 s on 16 vCPUs (Intel Xeon).", "Our DFT code, DD-RSH-CAM single point (7 atoms, 128 k-points): 37 s on 16 vCPUs (Intel Xeon).", "Our DFT code, DD-RSH-CAM's screened stand-in single point with band energies (7 atoms, 128 k-points, bands at 1 k-point): 47 s on 16 vCPUs (Intel Xeon).", "Our DFT code, r²SCAN single point (7 atoms, 72 k-points): 5 s on 4 vCPUs (AMD EPYC).", "Our DFT code, HSE06 single point with band energies (7 atoms, 128 k-points, bands at 1 k-point): 24 s on 16 vCPUs (AMD EPYC).", "Our DFT code, r²SCAN single point with band energies (7 atoms, 216 k-points, bands at 4 k-points): 5 s on 4 vCPUs (AMD EPYC).", "Our DFT code, r²SCAN DFPT Γ-point phonons, permittivity and Born charges with their ground state (7 atoms, 196 k-points, further k-points of its own for the field's response): 16 s on 16 vCPUs (AMD EPYC).", "Our DFT code, r²SCAN DFPT Γ-point phonons with their ground state (7 atoms, 768 k-points): 27 s on 16 vCPUs (AMD EPYC).", "pydefect, finite-size charge corrections, 23 runs: 2 to 3 s each on 4 vCPUs, summing to 56 s.", "Its runs, timed or not, include those on the perfect crystal, and the semilocal search for the defect's structures."]}}